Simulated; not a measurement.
{"formula": "SrMg2IrGa", "space_group": "P4/mmm", "property": "electric field gradients and quadrupole couplings", "method": {"name": "r²SCAN", "program": "dft", "known_error": "These runs use the DFT code's usual PAW data, as the ground state did."}, "notes": ["The gradients are for atoms at rest. Vzz is the tensor's principal value of largest size. A coupling is the size of eQVzz/h, for the isotope's tabulated quadrupole moment Q (Stone, IAEA, INDC(NDS)-0833, 2021).", "Spin–orbit coupling is left out, which can move the gradients at and beside Ir. In our tests it moved some heavy elements' by next to nothing, and Bi's in Bi₂Se₃ by over half.", "The gradients are those of the magnetic state, whose order, uneven filling of the orbitals or slight distortion can give a site a gradient or an asymmetry that the structure's symmetry forbids. Where it makes a site's atoms differ, the largest is given. An NQR line leaves out the hyperfine field of that order, which would split it."], "caution": "Some of these results are doubtful; see the notes after them.", "values": {"sites": {"Sr": {"Vzz_1e21_V_per_m2": -1.25, "asymmetry": 0.0, "isotope": "87Sr", "quadrupole_coupling_size_MHz": 9.21, "highest_NQR_line_MHz": 1.54}, "Mg": {"Vzz_1e21_V_per_m2": -4.88, "asymmetry": 0.29, "isotope": "25Mg", "quadrupole_coupling_size_MHz": 23.5, "highest_NQR_line_MHz": 6.94}, "Ir": {"Vzz_1e21_V_per_m2": -15.7, "asymmetry": 0.0, "Vzz_axis": "along c (towards a neighbouring Ga)", "isotope": "191Ir", "quadrupole_coupling_size_MHz": 310, "highest_NQR_line_MHz": 155}, "Ga": {"Vzz_1e21_V_per_m2": -21.8, "asymmetry": 0.0, "isotope": "69Ga", "quadrupole_coupling_size_MHz": 90.2, "highest_NQR_line_MHz": 45.1}}}, "structure": {"cell": {"a": 5.018, "c": 4.819}, "sites": [["Sr", "1a", 0, 0, 0], ["Mg", "2e", 0, 0.5, 0.5], ["Ir", "1d", 0.5, 0.5, 0.5], ["Ga", "1c", 0.5, 0.5, 0]], "relaxed_in": "r²SCAN", "starting_structure": "a calculated one from the Alexandria database"}, "ground_state": {"method": "r²SCAN", "program": "dft", "energy_above_hull_meV_per_atom": 35, "magnetic_order": "ferromagnetic", "kind_of_order_is_decided_in_this_method": false}, "notes_on_the_results": {"notes": ["By Löwdin's projections in the DFT code, Ir's d orbitals hold 8.49 electrons, and dxy + dx²−y² − (dxz + dyz)/2 − dz² is +0.35, with z along the axis of Vzz. These counts move charge from anions to cations, so they compare only between sites with like neighbours, and to about 0.03 electron. A positive imbalance makes Vzz more positive, but uneven p orbitals, which aren't counted, often outweigh it.", "The gradient at Ir is less sure than the known error says.", "At Sr, Mg and Ga, a coarser mesh of k-points may change the gradient by up to a quarter, or by 0.04 × 10²¹ V/m² where it is small.", "The remaining notes are on the crystal's structure and ground state.", "The magnetic order is undecided, since no order with opposed spins was tried. DFT often gives a metal weak moments that the real one lacks, so this one's may not be real."]}, "run_times": {"this_property": ["r²SCAN single point with electric field gradients (5 atoms, 3,168 k-points, spin-polarised): 7.5 min on 4 vCPUs (Intel Xeon).", "r²SCAN single point with electric field gradients on a coarser k-mesh as a check (5 atoms, 1,458 k-points, spin-polarised): 1.8 min on 4 vCPUs (Intel Xeon).", "r²SCAN single point (5 atoms, 686 k-points, spin-polarised): 41 s on 4 vCPUs (AMD EPYC).", "Together these used 40 vCPU-minutes."]}}